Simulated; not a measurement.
{"formula": "AgPtPS2", "space_group": "Cmc2_1", "property": "infrared spectrum", "method": {"name": "r²SCAN, from the harmonic vibrations at Γ and the Born charges", "program": "dft", "known_error": "In our tests of r²SCAN on 200 measured infrared and Raman lines of 41 crystals, half of the frequencies were within 1.6% and nine in ten within 7%, soft ones worst, but no intensity was compared with a measurement."}, "notes": ["By symmetry, the optical modes are 5A2, seen in Raman spectra alone; and 9A1 + 4B1 + 9B2, seen in both Raman and infrared spectra.", "Only a few kinds of bond are examined in naming a mode's motion, so it may also stretch others.", "The lines are at their harmonic, transverse frequencies. Stability away from Γ wasn't calculated. Intensities are areas, averaged over directions and for a mole of the formula as it's written. A relative one has the largest as 100, and is null where symmetry forbids the line. Brackets give the direction of the field that is absorbed. Only the main shares of the kinetic energy are given.", "The values leave out spin–orbit coupling.", "The remaining notes are on the crystal's structure and ground state.", "r²SCAN puts Cu's and Ag's filled d levels too high, so such a compound's gap is typically 0.6 to 1.1 eV too narrow, and can close."], "caution": "Some of these results are doubtful; see the notes after them.", "structure": {"cell": {"a": 3.687, "b": 17.321, "c": 5.755}, "sites": [["Ag", "4a", 0, 0.0349, 0], ["Pt", "4a", 0, 0.311, 0.0117], ["P", "4a", 0, 0.2682, 0.4057], ["S", "4a", 0, 0.1011, 0.6066], ["S", "4a", 0, 0.3645, 0.6268]], "relaxed_in": "r²SCAN", "starting_structure": "a calculated one, made by putting other elements into a structure from the Materials Project or the Crystallography Open Database and relaxing it with the learned potential PET-OMat"}, "values": {"infrared_active_lines": 22, "strongest_line_cm-1": 280, "its_intensity_km_per_mol": 300, "total_intensity_km_per_mol": 1321, "highest_polar_longitudinal_frequency_cm-1": 520, "lines": [{"frequency_cm-1": 39, "symmetry": "A2", "relative_intensity": null, "raman_active": true, "kinetic_energy": "Ag 96%"}, {"frequency_cm-1": 43, "symmetry": "B1 (∥ a)", "relative_intensity": 1, "raman_active": true, "kinetic_energy": "Ag 68%, Pt 25%"}, {"frequency_cm-1": 50, "symmetry": "B2 (∥ b)", "relative_intensity": 0, "raman_active": true, "kinetic_energy": "Ag 89%"}, {"frequency_cm-1": 65, "symmetry": "A1 (∥ c)", "relative_intensity": 2, "raman_active": true, "kinetic_energy": "Ag 73%, Pt 20%"}, {"frequency_cm-1": 88, "symmetry": "A1 (∥ c)", "relative_intensity": 1, "raman_active": true, "kinetic_energy": "Ag 80%"}, {"frequency_cm-1": 101, "symmetry": "A2", "relative_intensity": null, "raman_active": true, "kinetic_energy": "Pt 85%"}, {"frequency_cm-1": 133, "symmetry": "B2 (∥ b)", "relative_intensity": 7, "raman_active": true, "kinetic_energy": "Ag 63%, Pt 31%"}, {"frequency_cm-1": 135, "symmetry": "B2 (∥ b)", "relative_intensity": 0, "raman_active": true, "kinetic_energy": "Pt 76%"}, {"frequency_cm-1": 144, "symmetry": "A1 (∥ c)", "relative_intensity": 0, "raman_active": true, "kinetic_energy": "Pt 86%"}, {"frequency_cm-1": 187, "symmetry": "B1 (∥ a)", "relative_intensity": 7, "raman_active": true, "kinetic_energy": "S 89%"}, {"frequency_cm-1": 190, "symmetry": "A2", "relative_intensity": null, "raman_active": true, "kinetic_energy": "S 95%", "motion": "shifts PS groups"}, {"frequency_cm-1": 225, "symmetry": "B2 (∥ b)", "relative_intensity": 3, "raman_active": true, "kinetic_energy": "S 77%"}, {"frequency_cm-1": 249, "symmetry": "A1 (∥ c)", "relative_intensity": 20, "raman_active": true, "kinetic_energy": "S 81%"}, {"frequency_cm-1": 264, "symmetry": "A1 (∥ c)", "relative_intensity": 3, "raman_active": true, "kinetic_energy": "S 53%, P 30%, Pt 15%", "motion": "shifts PS groups"}, {"frequency_cm-1": 269, "symmetry": "A2", "relative_intensity": null, "raman_active": true, "kinetic_energy": "S 82%", "motion": "stretches Pt–S"}, {"frequency_cm-1": 280, "symmetry": "B1 (∥ a)", "relative_intensity": 100, "raman_active": true, "kinetic_energy": "S 83%", "motion": "stretches Pt–S"}, {"frequency_cm-1": 286, "symmetry": "B2 (∥ b)", "relative_intensity": 0, "raman_active": true, "kinetic_energy": "S 65%, P 18%", "motion": "shifts PS groups"}, {"frequency_cm-1": 311, "symmetry": "A1 (∥ c)", "relative_intensity": 8, "raman_active": true, "kinetic_energy": "S 84%", "motion": "stretches Pt–S"}, {"frequency_cm-1": 312, "symmetry": "B2 (∥ b)", "relative_intensity": 0, "raman_active": true, "kinetic_energy": "S 90%", "motion": "stretches Pt–S"}, {"frequency_cm-1": 345, "symmetry": "A1 (∥ c)", "relative_intensity": 4, "raman_active": true, "kinetic_energy": "S 89%", "motion": "stretches Pt–S"}, {"frequency_cm-1": 346, "symmetry": "B2 (∥ b)", "relative_intensity": 4, "raman_active": true, "kinetic_energy": "S 81%", "motion": "stretches Pt–S"}, {"frequency_cm-1": 352, "symmetry": "A2", "relative_intensity": null, "raman_active": true, "kinetic_energy": "P 85%", "motion": "stretches Pt–P"}, {"frequency_cm-1": 353, "symmetry": "B1 (∥ a)", "relative_intensity": 31, "raman_active": true, "kinetic_energy": "P 75%, Pt 17%", "motion": "stretches Pt–P"}, {"frequency_cm-1": 376, "symmetry": "A1 (∥ c)", "relative_intensity": 73, "raman_active": true, "kinetic_energy": "P 80%", "motion": "turns PS groups"}, {"frequency_cm-1": 434, "symmetry": "B2 (∥ b)", "relative_intensity": 14, "raman_active": true, "kinetic_energy": "P 83%, S 16%", "motion": "turns PS groups"}, {"frequency_cm-1": 477, "symmetry": "A1 (∥ c)", "relative_intensity": 76, "raman_active": true, "kinetic_energy": "P 57%, S 43%", "motion": "stretches P–S"}, {"frequency_cm-1": 509, "symmetry": "B2 (∥ b)", "relative_intensity": 84, "raman_active": true, "kinetic_energy": "P 66%, S 34%", "motion": "stretches P–S"}]}, "ground_state": {"method": "r²SCAN", "program": "dft", "energy_above_hull_meV_per_atom": 10, "magnetic_order": "none"}, "notes_on_the_results": {"notes": ["The second strongest line, at 509 cm⁻¹, is 84% as strong as the strongest, so a small error could make them change places.", "The Born charges, as means over directions and each element's atoms, are 1.16 for Ag, −1.29 for Pt, 2.79 for P and −1.33 for S. A line's dipole needn't follow from the mean Born charges, since their principal values run from 0.84 to 1.53 for Ag, from −1.99 to −0.35 for Pt, from 2.06 to 3.72 for P and from −2.48 to −0.22 for S."]}, "run_times": {"this_property": ["r²SCAN DFPT Γ-point phonons, permittivity and Born charges with their ground state (10 atoms, 120 k-points, further k-points of its own for the field's response): 75 s on 16 vCPUs (AMD EPYC)."]}}